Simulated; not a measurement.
{"formula": "BaSr3Mg8", "space_group": "R3m", "property": "Bader charges", "method": {"name": "r²SCAN, with Bader's analysis of the density", "program": "our DFT code", "known_error": "In our tests on over 100 crystals, our DFT code's and VASP's mean charges of an element differed by 0.01 e in the median, and by about 0.3 e at most, in perchlorates, where our DFT code's match a calculation with all the electrons."}, "notes": ["Sites are numbered by element in the order of the structure's list, and are given only where an element's atoms differ by 0.05 e or more.", "A Bader charge is not an oxidation state: in a salt it's usually smaller, and in an alloy it also counts how the atoms share the space.", "Our own script averages the atoms' charges, and gives any maximum of the density on a bond between two like atoms of a non-metal or metalloid to those atoms.", "Electrons between the atoms, as in an electride, count as an atom's unless the density has a maximum there."], "structure": {"cell": {"a": 6.482, "c": 31.766}, "sites": [["Ba", "3a", 0, 0, 0], ["Sr", "3a", 0, 0, 0.1252], ["Sr", "3a", 0, 0, 0.4996], ["Sr", "3a", 0, 0, 0.6242], ["Mg", "3a", 0, 0, 0.3119], ["Mg", "3a", 0, 0, 0.8125], ["Mg", "9b", 0.166, 0.834, 0.3967], ["Mg", "9b", 0.1674, 0.8326, 0.8946]], "relaxed_in": "r²SCAN", "starting_structure": "a calculated one from the Alexandria database"}, "values": {"mean_charges_e": {"Ba": 0.9, "Sr": 1.18, "Mg": -0.56}, "charges_of_unlike_sites_e": {"Mg1": -0.53, "Mg2": -0.59, "Mg3": -0.55, "Mg4": -0.56}, "mean_basin_volumes_Å3": {"Ba": 33.7, "Sr": 24.9, "Mg": 34.6}}, "ground_state": {"method": "r²SCAN", "program": "our DFT code", "energy_above_hull_meV_per_atom": 7, "magnetic_order": "none"}, "run_times": {"this_property": ["Our DFT code, r²SCAN single point with Bader charges (12 atoms, 256 k-points): 40 s on 4 vCPUs (AMD EPYC)."]}}